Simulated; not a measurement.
{"step": "Mo(CH3C(CH2)(CH3)N)((CH3)3CN)(N(CH3)2)2* → Mo((CH3)3CN)(N(CH3)2)2* + CH3C(CH2)(CH3)N*", "face": "β-Mo₂N(001)", "about": "Part of a network of reactions for the thermal atomic layer deposition of Mo2N on itself. The slab was cut from the crystal at rev-vdW-DF2's lattice (a = 4.244, c = 7.987 Å), and is 10.3 Å thick, with its lowest 67% of atoms held and Mo and N outermost. In rev-vdW-DF2 it had the lowest surface energy of 12 endings with the film's own formula, of 8 low-index faces that aren't polar, each in its smallest cell. In rev-vdW-DF2's tests of this slab with Cl, CO and an adatom, a finer k-mesh than the energies' moved an energy of adsorption by up to 0.03 eV (1.3%), a wider cell (where the site was the same) by 0.01 eV (0.4%), and more held layers by 0.01 eV (0.6%), where the percentages are of those energies' mean size. In rev-vdW-DF2 3.5% of the bulk crystal's phonon modes are imaginary, down to 125i cm⁻¹, so it may distort, though this slab didn't. By that functional's static energies this ending would take up more N wherever the film is stable, so a lone fragment here binds to a face that would probably be partly covered. Vibrations are taken on a rigid slab, so by the reduced mass the stretch of a bond to one of its N, other than H's, can be a quarter or more too low. The film is taken to be this form of the crystal, though it may grow in another, or be amorphous.", "method": "Plane-wave PAW DFT in our DFT code. rev-vdW-DF2 made the structures and vibrations, from starts that learned potentials proposed, and r²SCAN+rVV10, optB88-vdW and RPBE are single points on those structures. optB88-vdW is close kin to rev-vdW-DF2, so their agreement shows little, and RPBE has no dispersion, so it binds large fragments too weakly. A star marks what is adsorbed. Each fragment is alone in its cell on a clean face, where a film that grows is crowded and rough. Energies are electronic, with no zero-point energy unless they say so. The slab is Mo108N54, with its lowest 108 atoms held, in a cell of 1.62 nm² by 30 Å, with a dipole correction. Its k-mesh is 2×2 shifted for structures and 2×2 shifted for energies, which are extrapolated from a Gaussian smearing of 0.2 eV. Each energy had a search for lower electronic states. rev-vdW-DF2's also tested for a magnet, and the other methods have spin only where it found one. Wavenumbers are with the slab held still, so by the reduced mass the stretch of a bond to one of its atoms is too low, by up to about half where that atom is much the lighter. Reactants and products are each at their lowest found, and apart, from runs that aren't among those timed here. Atoms count as bonded within 1.22 times the sum of their covalent radii plus 0.1 Å, and hollows of different stacking aren't told apart.", "search": "The learned potential PET-MAD began 18 scans and 40 guesses with the bonds half made, and refined the lowest, which it also tried at 24 other places. Another learned potential climbed from 32 copies of the lowest tops. DFT tried 2 of the lowest paths, and a lower one may exist. Moves between sites and conformers are taken to be faster than the step. One calculator jumped between all these structures, which is the likely cause of any warning on its trajectory's energy.", "known_errors": ["Against 15 barriers of small molecules on Ru, Rh, Ir and NiAl, derived from measurements (three are those of functionals that match molecular beams, one of them RPBE), the mean absolute error was 0.41 eV (46% of the mean size) in rev-vdW-DF2, 0.50 (55%) in r²SCAN+rVV10, 0.35 (39%) in optB88-vdW and 0.16 (18%) in RPBE. On average rev-vdW-DF2 put the 7 from the gas 0.56 eV (77%) too low, the 5 splittings on the surface 0.29 eV (31%) too low and the 3 recombinations 0.28 eV (22%) too high. In rev-vdW-DF2, 29 differences between them of over 0.2 eV (0.87 on average) were 58% off, and 86% had the right sign. So rev-vdW-DF2 missed our pass mark (0.2 eV and 25%, with differences under 50% off and 85% right in sign). RPBE met it. Trends between faces are barely tested. No measured case had a halogen, a precursor or a large ligand, or was on Mo or a silicide.", "In all 26 whole reactions that were checked against tabulated enthalpies (of metal halides, carbonyls and RuO₄), all four methods put the way from the gaseous precursor to the film too far uphill, by a mean 1.6 to 1.9 eV a molecule (47% to 57% of the mean size). Their spread doesn't show this error, and how it's shared among the steps is unknown.", "A random 162 steps were searched again on PET-MAD alone, about three times as hard and from another seed. In rev-vdW-DF2 its top was over 0.1 eV lower (about 14% of a typical barrier) in 24, and that much higher in 11. Only 10 of the lower ones were converged saddles that lead to the products, and those were at most 0.5 eV lower.", "As a test of the program alone, VASP made r²SCAN+rVV10 single points on the same structures for 1099 steps of smaller fragments without spin. Its barriers differed from our DFT code's by a mean 0.004 eV (0.6% of their mean size), and by at most 0.03."], "outcome": "The top is a saddle that was converged on DFT's forces, with a negative curvature along its mode. DFT relaxations from its two sides gave the structures before and after it. Those could stop at 0.05 eV/Å, so either may be a shelf and no true minimum.", "top_above_the_reactants_eV": {"rev-vdW-DF2": 1.18, "r²SCAN+rVV10": 1.26, "optB88-vdW": 1.14, "RPBE": 1.09, "range": "0.17 eV, 15% of their mean size (0.12 eV without RPBE)"}, "reaction_energy_eV": {"rev-vdW-DF2": 0.0, "r²SCAN+rVV10": 0.05, "optB88-vdW": 0.11, "RPBE": -0.2, "range": "0.31 eV, of values near zero (0.11 eV without RPBE)", "signs": "differ, but only by RPBE's"}, "rates": {"about": "By transition-state theory, at kT/h over the highest in free energy of the top and the two sides, with no tunnelling, diffusion or count of equivalent paths. Where two fragments meet, a constant is per site, and is to be multiplied by both coverages. The adsorbate's atoms vibrate harmonically on a rigid slab, with imaginary modes and those under 50 cm⁻¹ raised to that, which understates the entropy of what is loosely bound.", "°C": [200, 300, 400], "forward": {"rev-vdW-DF2_zero_point_change_to_the_top_eV": 0.0, "rev-vdW-DF2_prefactor_over_the_top_at_300_°C_per_s": "6.4e+12", "log10_rate_constant_per_s": {"rev-vdW-DF2": [0.2, 2.4, 4.0], "r²SCAN+rVV10": [-0.6, 1.7, 3.4], "optB88-vdW": [0.6, 2.8, 4.3], "RPBE": [1.2, 3.2, 4.7], "range": [1.8, 1.5, 1.3], "range_without_RPBE": [1.2, 1.1, 0.9]}}, "backward": {"rev-vdW-DF2_zero_point_change_to_the_top_eV": 0.06, "rev-vdW-DF2_prefactor_over_the_top_at_300_°C_per_s": "7.7e+11", "log10_rate_constant_per_s": {"rev-vdW-DF2": [-1.3, 1.0, 2.6], "r²SCAN+rVV10": [-1.6, 0.7, 2.4], "optB88-vdW": [0.2, 2.2, 3.6], "RPBE": [-2.4, 0.0, 1.8], "range": [2.6, 2.2, 1.8], "range_without_RPBE": [1.8, 1.5, 1.2]}}}, "in_rev-vdW-DF2": {"apart": {"Mo(CH3C(CH2)(CH3)N)((CH3)3CN)(N(CH3)2)2*": "Mo to 4 Mo; C to 1 Mo; N to 1 Mo (×4)", "Mo((CH3)3CN)(N(CH3)2)2*": "Mo to 4 Mo and 1 N; N to 2 Mo; N to 1 Mo (×2)", "CH3C(CH2)(CH3)N*": "C to 1 Mo; N to 4 Mo"}, "along_the_path": {"before": {"eV_against_the_top_on_the_structures_mesh": -1.16, "parting_Mo1–N14_Å": 2.0, "bonded": "Mo to 4 Mo; C to 1 Mo; N to 1 Mo (×4)"}, "top": {"eV_against_the_top_on_the_structures_mesh": 0.0, "parting_Mo1–N14_Å": 3.41, "bonded": "Mo to 4 Mo; C to 1 Mo; N to 1 Mo (×4)"}, "after": {"eV_against_the_top_on_the_structures_mesh": -0.42, "parting_Mo1–N14_Å": 4.0, "bonded": "Mo to 4 Mo; C to 1 Mo; H to 1 Mo; N to 2 Mo; N to 1 Mo (×3)"}}, "at_the_top": {"bonds_to_the_slab_Å": {"Mo1–Mo(s)": [2.73, 2.83, 2.83, 3.12], "C2–Mo(s)": [2.24], "N14–Mo(s)": [1.83], "N28–Mo(s)": [2.07], "N33–Mo(s)": [2.18], "N42–Mo(s)": [2.19]}, "own_bonds_Å": {"C2–C5": 1.55, "C5–C6": 1.55, "C5–C10": 1.54, "C5–N14": 1.47, "C15–C19": 1.54, "C19–C20": 1.54, "C19–C24": 1.54, "Mo1–N28": 1.86, "C19–N28": 1.48, "Mo1–N33": 2.19, "C29–N33": 1.46, "N33–C34": 1.47, "Mo1–N42": 2.17, "C38–N42": 1.48, "N42–C43": 1.47}, "bader_charge_e": -1.79, "bader_charges_e": {"Mo1": 1.12, "C2": -0.3, "C5": 0.36, "C6": 0.02, "C10": 0.03, "N14": -1.06, "C15": 0.01, "C19": 0.35, "C20": 0.01, "C24": 0.01, "N28": -1.05, "C29": 0.3, "N33": -1.11, "C34": 0.3, "C38": 0.28, "N42": -1.1, "C43": 0.3}, "work_function_eV": {"clean": 4.16, "with_it": 3.21}, "d_band_centre_of_the_bonded_atoms_when_clean_eV": -0.32, "largest_move_of_a_slab_atom_Å": 0.27, "wavenumbers_cm-1": "77i 62 77 99 105 108 117 128 142 149 156 162 174 185 190 203 209 219 236 247 247 264 274 278 291 298 302 305 311 323 346 352 359 364 367 394 403 445 450 456 474 496 501 511 515 526 560 628 649 773 773 866 878 884 903 907 913 933 940 950 976 980 1001 1002 1004 1010 1016 1064 1066 1095 1101 1116 1118 1123 1131 1136 1180 1182 1191 1195 1201 1295 1307 1311 1338 1348 1365 1369 1369 1386 1395 1404 1409 1411 1415 1417 1418 1422 1424 1429 1431 1433 1439 1441 1445 1448 1452 1458 1463 2758 2785 2811 2816 2842 2846 2862 2889 2891 2892 2900 2926 2936 2939 2942 2974 2980 2987 2994 2998 3000 3013 3039 3041 3051 3066 3074 3082 3160", "structure_Å": "Mo1 0.00 0.00 1.81; C2 -4.68 -1.93 2.08; H3 -4.04 -2.69 2.56; H4 -5.71 -2.15 2.44; C5 -4.29 -0.49 2.50; C6 -3.61 -0.38 3.89; H7 -4.18 -0.95 4.63; H8 -2.58 -0.76 3.87; H9 -3.56 0.67 4.22; C10 -5.56 0.36 2.61; H11 -5.36 1.44 2.57; H12 -6.29 0.11 1.81; H13 -6.09 0.12 3.55; N14 -3.39 0.08 1.49; C15 3.72 1.35 2.88; H16 3.15 2.28 2.91; H17 4.30 1.29 1.93; H18 4.46 1.37 3.69; C19 2.83 0.09 3.00; C20 3.77 -1.12 2.98; H21 4.55 -1.01 3.75; H22 3.25 -2.07 3.17; H23 4.29 -1.18 2.00; C24 2.06 0.12 4.33; H25 2.75 0.15 5.18; H26 1.41 1.01 4.39; H27 1.44 -0.78 4.43; N28 1.86 0.04 1.87; C29 -1.47 -2.67 2.60; H30 -1.42 -2.67 3.70; H31 -2.31 -2.09 2.25; H32 -1.63 -3.73 2.28; N33 -0.23 -2.16 2.01; C34 0.85 -2.97 2.60; H35 0.65 -4.05 2.41; H36 1.81 -2.71 2.16; H37 0.90 -2.84 3.70; C38 -1.66 2.51 2.70; H39 -1.90 3.57 2.48; H40 -2.49 1.88 2.36; H41 -1.56 2.41 3.80; N42 -0.40 2.13 2.04; C43 0.62 3.02 2.61; H44 1.59 2.85 2.13; H45 0.32 4.08 2.44; H46 0.73 2.88 3.70; Mo(s) -2.47 -0.03 -0.09; Mo(s) 1.86 0.03 -0.19; Mo(s) -0.34 2.00 -0.15; Mo(s) -0.24 -2.01 -0.16; Mo(s) -4.62 -2.14 -0.15"}}, "notes": ["Whatever has over nine atoms other than H is in a wider cell than the rest. Each energy is taken against its own cell's clean slab."], "run_times": ["a search for a fragment's poses with the learned potential PET-MAD (208 atoms): 2,953 s on 16 vCPUs (AMD EPYC).", "a search for a step's saddles with the learned potential PET-MAD (208 atoms): 3,100 s on 16 vCPUs (Intel Xeon).", "rev-vdW-DF2 search for a saddle and its ends in our DFT code, with the learned potential PET-MAD choosing the steps (208 atoms): 5,332 s on 16 vCPUs (Intel Xeon).", "rev-vdW-DF2 relaxation of a slab in our DFT code (162 atoms): 446 s on 16 vCPUs (Intel Xeon).", "rev-vdW-DF2 single point on a slab in our DFT code, with a search for lower electronic states, 3 runs (162 to 208 atoms): 199 to 2,692 s each on 16 vCPUs (AMD EPYC, Intel Xeon).", "r²SCAN+rVV10 single point on a slab in our DFT code, with a search for lower electronic states, 2 runs (162 to 208 atoms): 417 to 519 s each on 16 vCPUs (Intel Xeon).", "optB88-vdW single point on a slab in our DFT code, with a search for lower electronic states, 2 runs (162 to 208 atoms): 121 to 259 s each on 16 vCPUs (AMD EPYC, Intel Xeon).", "RPBE single point on a slab in our DFT code, with a search for lower electronic states, 2 runs (162 to 208 atoms): 101 to 284 s each on 16 vCPUs (Intel Xeon).", "searches for saddles and their ends with a learned potential, and not DFT (208 atoms): 29 s on one shared H100.", "rev-vdW-DF2 force constants of an adsorbate by finite differences in our DFT code, 8 runs (208 atoms): 2,254 to 7,137 s each on 16 vCPUs (AMD EPYC, Intel Xeon)."]}